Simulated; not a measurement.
{"material": "amorphous SiO₂/largely crystalline HfO₂ with an oxide layer of La", "family": "dipole layers between amorphous silica and largely crystalline hafnia", "design": {"dopant": "La", "codopant": null, "share": 50}, "added_cations_1e14_per_cm2": {"La": 7.26}, "method": "Learned potentials made this structure. NEP89 quenched the two films, and PET-MAD relaxed them, and then, with every mass set to 25 u, melted the middle of the stack at 5000 K, held it at 3200 K for 4.5 ps, cooled it to 1400 K in 9 ps and then to 100 K, and relaxed it. r²SCAN at 500 eV (PAW, Γ point, dipole correction) then relaxed it for up to 12 steps, towards 0.12 eV/Å. Atoms tagged 0 stayed where the potentials put them, and those tagged 2 moved as one body. The undoped stacks' and crystalline oxides' values were calculated beforehand in the DFT code, with the same PAW files. A threshold shift is the vacuum step of a blank, which is the same stack with a layer of HfO₂, less this stack's.", "check_against_measurements": "This method missed its check: for six elements, differences between mean shifts were 0.32 V off, where 0.25 was allowed and predicting no change gives 0.44. That supports a large change's direction, and not its size. The other quantities are unchecked.", "limits": "There is no silicon channel, gate metal or fixed charge, and the layer was put at the interface by hand. The potentials have no explicit long-range electrostatics. PET-MAD's energies favour large dipoles more than r²SCAN's do, so it probably exaggerates differences between layers. The slab's free faces can set its gap. The melt's height is fixed by an assumed volume for each oxide, which the added thickness mostly repeats.", "note": "This is one small glass. Its step scatters from glass to glass by 0.6 to 1.2 V, depending on the layer, so only the mean of many is a prediction. A state's shares are as the DFT code divides it among the atoms, and another division would give other shares.", "zero_of_the_shifts": "The blank only adds HfO₂ to HfO₂, which should shift nothing, yet its vacuum step lies 0.26 ± 0.05 V from that of the stack with no layer, for an unknown cause. So the zero of these shifts is unsure by about that much, and those from the blank were mostly more negative than the measured ones.", "threshold_shift_of_all_cells_V": {"mean": -0.573, "standard_error": 0.06, "cells": 127, "mean_from_the_stack_with_no_layer": -0.309}, "r2SCAN": {"vacuum_step_hafnia_less_silica_eV": -0.312, "slab_gap_eV": 4.111, "highest_filled_state_shares": {"O": 0.95, "Si": 0.0, "Hf": 0.05, "La": 0.0}, "lowest_empty_state_shares": {"O": 0.51, "Si": 0.08, "Hf": 0.02, "La": 0.39}, "threshold_shift_V": -0.455, "largest_force_left_eV_per_angstrom": 0.099, "dopants": {"La": {"effective_coordination_number": 4.58, "oxygen_bond_angstrom": 2.372, "share_of_its_oxygens_on_Si": 0.56, "share_of_its_oxygens_on_Hf": 0.48}}, "Si_O_Si_bridges": 41, "oxygens_on_one_Si": 14, "O_O_bonds": 0}, "structure_from_the_learned_potentials": {"cell_angstrom": [10.5, 10.5, 30.0], "elements": "O Si Si O O Si Si O O Si O O O O O O Si Si O O O O O Si O O O O O Si O O Si Si Si O O O O O Si O Si O O Si O Si O O O O O O Si Si Si O Si O Si O O O O O Si Si Si O O O O O Hf O O O O O Hf O Hf O Hf O O O O Hf O O O O O Hf O Hf Hf O Hf O O Hf Hf O O O O Hf O O Hf O O Hf Hf O Hf Hf O Hf Hf O O O Hf O O O O Hf O Hf O O Hf Hf O O O O O O O O O La O La O La La O O O La O La O O O La La", "tags": "10001001011011011111001100001111101001110010110010011001110010110010011122221221212122121122222112222121121211221221121211111121211221122211111111111111111111111111", "positions_angstrom": [[7.157, 5.228, 12.05], [0.858, 0.258, 6.795], [0.683, 7.931, 6.447], [0.767, 7.976, 8.078], [3.616, 3.092, 12.649], [5.648, 7.048, 6.702], [1.409, 3.101, 6.86], [7.706, 8.75, 14.45], [6.904, 7.275, 5.65], [2.849, 10.451, 10.877], [0.573, 7.915, 12.338], [8.52, 2.298, 8.323], [2.645, 1.46, 10.316], [0.547, 2.757, 15.428], [2.857, 6.079, 8.167], [9.437, 9.854, 12.729], [1.781, 6.863, 12.17], [0.088, 1.237, 15.865], [9.69, 5.35, 11.489], [2.352, 9.138, 10.04], [10.346, 3.455, 6.602], [1.143, 9.414, 5.913], [4.298, 5.914, 14.507], [0.239, 9.437, 11.9], [4.306, 6.373, 6.046], [8.108, 4.556, 7.101], [7.948, 8.412, 7.734], [8.141, 2.042, 5.85], [1.039, 0.223, 15.027], [7.659, 2.588, 9.702], [0.893, 3.27, 11.018], [3.209, 4.117, 10.019], [8.001, 8.987, 12.885], [8.178, 8.204, 6.114], [6.065, 0.005, 10.903], [1.36, 10.481, 8.318], [1.685, 6.778, 5.919], [1.618, 10.405, 12.073], [6.344, 9.439, 9.72], [1.698, 5.802, 13.481], [8.206, 0.493, 6.403], [6.148, 6.028, 7.85], [5.073, 2.854, 16.148], [6.993, 0.261, 7.498], [5.478, 1.48, 17.015], [2.939, 6.721, 14.267], [1.627, 2.932, 8.447], [8.802, 3.104, 6.926], [10.296, 9.403, 10.307], [5.395, 8.51, 7.431], [6.852, 3.969, 9.352], [6.257, 3.221, 15.097], [6.868, 9.992, 12.206], [9.749, 0.4, 6.917], [2.838, 5.842, 6.573], [2.1, 2.94, 9.968], [8.224, 6.119, 11.251], [8.201, 7.641, 11.917], [6.639, 9.308, 8.166], [1.596, 1.596, 6.227], [9.911, 3.736, 11.607], [2.412, 4.269, 6.287], [4.44, 10.434, 11.241], [6.624, 1.462, 10.326], [9.667, 7.594, 5.924], [8.064, 9.692, 5.408], [3.189, 5.76, 9.738], [0.899, 9.18, 9.168], [7.376, 5.182, 8.418], [8.121, 6.104, 9.581], [9.964, 3.277, 13.134], [4.526, 6.229, 10.424], [4.731, 6.522, 22.78], [4.401, 8.271, 24.591], [3.252, 10.022, 24.165], [7.21, 4.772, 24.545], [8.655, 8.305, 20.645], [9.654, 8.275, 24.588], [7.253, 10.025, 22.586], [1.014, 3.162, 18.961], [0.589, 1.272, 23.059], [0.866, 4.79, 20.903], [5.846, 4.771, 23.067], [0.635, 1.1, 17.378], [3.256, 3.022, 24.163], [1.958, 4.777, 24.541], [3.436, 1.227, 20.624], [7.258, 6.516, 22.584], [6.164, 3.018, 19.102], [7.564, 10.052, 20.468], [4.729, 3.022, 22.772], [4.727, 10.025, 22.781], [9.98, 6.526, 22.775], [1.956, 1.272, 24.531], [9.653, 4.777, 24.592], [2.382, 9.957, 20.507], [3.461, 8.252, 20.599], [8.509, 6.522, 24.168], [5.844, 1.274, 23.07], [9.651, 1.268, 24.587], [8.507, 3.023, 24.173], [6.117, 1.219, 20.909], [2.003, 3.026, 22.579], [2.303, 3.009, 20.504], [4.909, 4.718, 19.228], [7.259, 3.023, 22.587], [3.553, 2.59, 15.569], [9.979, 3.026, 22.783], [0.884, 1.311, 20.871], [10.165, 1.299, 19.224], [9.973, 10.022, 22.77], [7.212, 8.272, 24.537], [10.122, 4.844, 19.154], [2.003, 10.019, 22.578], [2.008, 6.522, 22.579], [7.596, 3.02, 20.483], [7.531, 6.52, 20.411], [4.398, 1.277, 24.591], [4.951, 8.212, 19.043], [3.255, 6.521, 24.166], [8.648, 4.792, 20.634], [4.939, 1.291, 19.17], [2.311, 6.524, 20.459], [3.736, 6.493, 18.786], [0.968, 6.566, 18.989], [3.119, 7.581, 12.843], [0.594, 4.776, 23.064], [6.125, 4.83, 20.921], [1.96, 8.274, 24.535], [10.423, 8.436, 17.107], [0.894, 8.229, 20.953], [8.507, 10.021, 24.167], [7.209, 1.276, 24.546], [10.148, 8.243, 19.212], [6.126, 8.233, 20.771], [4.4, 4.768, 24.586], [0.593, 8.276, 23.06], [5.841, 8.273, 23.067], [8.929, 6.56, 18.824], [8.673, 1.258, 20.718], [8.963, 1.159, 15.809], [9.009, 2.985, 18.876], [6.264, 10.118, 18.899], [1.029, 9.863, 19.062], [8.908, 10.114, 18.764], [4.898, 4.294, 17.052], [0.036, 4.935, 17.042], [2.115, 3.786, 16.989], [1.91, 6.287, 10.68], [4.936, 4.812, 12.228], [3.422, 4.75, 20.655], [1.994, 9.519, 16.872], [10.166, 6.749, 15.714], [5.613, 8.366, 17.033], [3.609, 2.974, 18.831], [3.698, 9.966, 18.699], [7.211, 10.138, 16.68], [8.776, 2.881, 10.826], [1.918, 2.21, 13.478], [8.131, 5.685, 15.51], [2.242, 7.418, 15.531], [6.237, 6.358, 18.804], [6.042, 6.263, 16.154], [8.582, 3.495, 15.031]]}, "structure_after_r2SCAN": {"cell_angstrom": [10.5, 10.5, 30.0], "elements": "O Si Si O O Si Si O O Si O O O O O O Si Si O O O O O Si O O O O O Si O O Si Si Si O O O O O Si O Si O O Si O Si O O O O O O Si Si Si O Si O Si O O O O O Si Si Si O O O O O Hf O O O O O Hf O Hf O Hf O O O O Hf O O O O O Hf O Hf Hf O Hf O O Hf Hf O O O O Hf O O Hf O O Hf Hf O Hf Hf O Hf Hf O O O Hf O O O O Hf O Hf O O Hf Hf O O O O O O O O O La O La O La La O O O La O La O O O La La", "tags": "10001001011011011111001100001111101001110010110010011001110010110010011122221221212122121122222112222121121211221221121211111121211221122211111111111111111111111111", "positions_angstrom": [[7.397, 5.295, 12.026], [0.858, 0.258, 6.795], [0.683, 7.931, 6.447], [0.767, 7.976, 8.078], [3.929, 2.954, 12.422], [5.648, 7.048, 6.702], [1.409, 3.101, 6.86], [7.801, 8.626, 14.312], [6.904, 7.275, 5.65], [2.923, 10.434, 10.792], [0.724, 7.934, 12.363], [8.52, 2.298, 8.323], [2.759, 1.448, 10.226], [0.987, 2.619, 15.222], [2.857, 6.079, 8.167], [9.536, 9.87, 12.728], [1.974, 6.942, 12.109], [0.559, 1.087, 15.652], [9.883, 5.389, 11.333], [2.401, 9.123, 9.972], [10.346, 3.455, 6.602], [1.143, 9.414, 5.913], [4.698, 5.882, 14.091], [0.337, 9.44, 11.906], [4.306, 6.373, 6.046], [8.108, 4.556, 7.101], [7.948, 8.412, 7.734], [8.141, 2.042, 5.85], [1.481, 0.096, 14.764], [7.721, 2.611, 9.722], [1.005, 3.238, 11.002], [3.282, 4.122, 9.949], [8.121, 8.968, 12.778], [8.178, 8.204, 6.114], [6.122, 0.016, 10.905], [1.36, 10.481, 8.318], [1.685, 6.778, 5.919], [1.696, 10.423, 11.972], [6.374, 9.456, 9.716], [2.015, 5.834, 13.37], [8.206, 0.493, 6.403], [6.148, 6.028, 7.85], [5.547, 2.768, 15.874], [6.993, 0.261, 7.498], [5.95, 1.396, 16.745], [3.344, 6.721, 14.041], [1.627, 2.932, 8.447], [8.802, 3.104, 6.926], [10.332, 9.384, 10.329], [5.395, 8.51, 7.431], [6.852, 3.969, 9.352], [6.75, 3.103, 14.852], [6.96, 9.982, 12.172], [9.749, 0.4, 6.917], [2.838, 5.842, 6.573], [2.188, 2.934, 9.932], [8.415, 6.156, 11.162], [8.387, 7.703, 11.748], [6.639, 9.308, 8.166], [1.596, 1.596, 6.227], [10.036, 3.78, 11.582], [2.412, 4.269, 6.287], [4.499, 10.427, 11.221], [6.696, 1.484, 10.357], [9.667, 7.594, 5.924], [8.064, 9.692, 5.408], [3.264, 5.769, 9.709], [0.899, 9.18, 9.168], [7.376, 5.182, 8.418], [8.198, 6.096, 9.507], [10.111, 3.384, 13.113], [4.632, 6.226, 10.332], [5.339, 6.412, 22.494], [5.009, 8.161, 24.305], [3.861, 9.912, 23.879], [7.818, 4.662, 24.259], [9.229, 8.192, 20.393], [10.262, 8.164, 24.302], [7.861, 9.915, 22.299], [1.552, 3.055, 18.71], [1.197, 1.162, 22.773], [1.455, 4.69, 20.627], [6.454, 4.661, 22.78], [1.183, 0.988, 17.132], [3.864, 2.911, 23.877], [2.566, 4.667, 24.255], [4.027, 1.137, 20.375], [7.867, 6.406, 22.297], [6.726, 2.924, 18.788], [8.143, 9.943, 20.188], [5.337, 2.912, 22.486], [5.335, 9.914, 22.494], [10.588, 6.415, 22.489], [2.564, 1.162, 24.245], [10.261, 4.667, 24.306], [2.967, 9.866, 20.23], [4.036, 8.151, 20.315], [9.117, 6.412, 23.882], [6.452, 1.164, 22.784], [10.259, 1.158, 24.301], [9.115, 2.913, 23.887], [6.709, 1.131, 20.617], [2.611, 2.916, 22.293], [2.88, 2.906, 20.228], [5.475, 4.631, 18.933], [7.867, 2.912, 22.301], [4.023, 2.483, 15.313], [10.587, 2.916, 22.497], [1.478, 1.194, 20.596], [10.722, 1.182, 18.982], [10.581, 9.912, 22.484], [7.82, 8.162, 24.251], [10.677, 4.736, 18.905], [2.611, 9.909, 22.292], [2.616, 6.411, 22.292], [8.151, 2.915, 20.185], [8.097, 6.42, 20.122], [5.006, 1.166, 24.305], [5.502, 8.101, 18.791], [3.863, 6.411, 23.88], [9.22, 4.681, 20.355], [5.49, 1.194, 18.911], [2.88, 6.411, 20.163], [4.284, 6.386, 18.516], [1.534, 6.426, 18.682], [3.315, 7.707, 12.697], [1.202, 4.666, 22.778], [6.708, 4.724, 20.62], [2.568, 8.164, 24.249], [10.967, 8.37, 16.867], [1.483, 8.102, 20.664], [9.115, 9.911, 23.881], [7.818, 1.166, 24.26], [10.71, 8.146, 18.96], [6.71, 8.132, 20.5], [5.008, 4.658, 24.3], [1.201, 8.165, 22.774], [6.45, 8.163, 22.781], [9.498, 6.462, 18.558], [9.252, 1.167, 20.462], [9.442, 0.994, 15.642], [9.546, 2.867, 18.572], [6.814, 10.007, 18.628], [1.598, 9.759, 18.808], [9.494, 9.997, 18.55], [5.37, 4.221, 16.746], [0.479, 4.764, 16.768], [2.638, 3.669, 16.749], [2.013, 6.341, 10.63], [5.249, 4.644, 11.928], [4.006, 4.64, 20.365], [2.551, 9.451, 16.636], [10.665, 6.656, 15.549], [6.014, 8.29, 16.762], [4.156, 2.86, 18.548], [4.249, 9.898, 18.444], [7.615, 10.059, 16.375], [8.869, 2.942, 10.798], [2.226, 2.144, 13.269], [8.585, 5.69, 15.386], [2.794, 7.337, 15.402], [6.788, 6.286, 18.513], [6.456, 6.272, 15.764], [9.054, 3.444, 15.18]]}, "run_times": ["melt and quench of 2 cells with the learned potential PET-MAD, 64 runs (164 atoms): 2,375 to 5,383 s each on 4 vCPUs (AMD EPYC, Intel Xeon).", "r²SCAN relaxation, 128 runs (164 atoms): 133 to 978 s each on 16 vCPUs (AMD EPYC, Intel Xeon).", "HSE06 single point, 4 runs (164 atoms): 462 to 799 s each on 16 vCPUs (AMD EPYC, Intel Xeon)."]}